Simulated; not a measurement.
{"formula": "Sc6RhSb2", "space_group": "P-62m", "property": "Bader charges", "method": {"name": "r²SCAN, with Bader's analysis of the density", "program": "our DFT code", "known_error": "In our tests on over 100 crystals, our DFT code's and VASP's mean charges of an element differed by 0.01 e in the median, and by about 0.3 e at most, in perchlorates, where our DFT code's match a calculation with all the electrons."}, "notes": ["A Bader charge is not an oxidation state: in a salt it's usually smaller, and in an alloy it also counts how the atoms share the space.", "Our own script averages the atoms' charges, and gives any maximum of the density on a bond between two like atoms of a non-metal or metalloid to those atoms.", "Electrons between the atoms, as in an electride, count as an atom's unless the density has a maximum there.", "The values leave out spin–orbit coupling."], "caution": "The crystal's structure or ground state is in some doubt; see the notes after the results.", "structure": {"cell": {"a": 7.707, "c": 3.911}, "sites": [["Sc", "3f", 0.3971, 0, 0], ["Sc", "3g", 0.7603, 0, 0.5], ["Rh", "1a", 0, 0, 0], ["Sb", "2d", "1/3", "2/3", 0.5]], "relaxed_in": "r²SCAN", "starting_structure": "a calculated one from the Alexandria database"}, "values": {"mean_charges_e": {"Sc": 1.33, "Rh": -3.52, "Sb": -2.23}, "mean_basin_volumes_Å3": {"Sc": 13.8, "Rh": 39.0, "Sb": 39.7}}, "ground_state": {"method": "r²SCAN", "program": "our DFT code", "energy_above_hull_meV_per_atom": 13, "magnetic_order": "ferromagnetic"}, "notes_on_the_results": {"notes": ["The remaining notes are on the crystal's structure and ground state.", "DFT often gives a metal weak moments that the real one lacks, so this one's may not be real."]}, "run_times": {"this_property": ["Our DFT code, r²SCAN single point with Bader charges (9 atoms, 637 k-points, spin-polarised): 38 s on 16 vCPUs (AMD EPYC)."]}}